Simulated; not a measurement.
{"formula": "Na", "space_group": "Im-3m", "property": "the elastic constants, and the bulk, shear and Young's moduli", "method": {"name": "small strains, starting from the crystal as relaxed in vdW-DF3-opt2", "program": "VASP 6.6.1", "run_in": "vdW-DF3-opt2", "as_run": ["VASP strained the relaxed crystal, in vdW-DF3-opt2."], "in_general": "The cell is strained slightly along each independent direction, its atoms are relaxed, and the elastic constants are read from the stresses, in the ground state's own method and magnetic order. The moduli are Hill's means for a dense polycrystal at 0 K. They say how a perfect crystal gives at first, and nothing of when it yields or breaks. Our DFT code, VASP or ABINIT gives the forces and stresses, and our own scripts fit the constants to them. Outside our DFT code they also relax the atoms, and they correct VASP's stress for its cutoff."}, "notes": ["VASP strained the relaxed crystal, in vdW-DF3-opt2."], "caution": "Some of these results are doubtful; see the notes after them.", "structure": {"cell": {"a": 4.151}, "sites": [["Na", "2a", 0, 0, 0]], "relaxed_in": "vdW-DF3-opt2", "starting_structure": "a measured one from the Crystallography Open Database"}, "values": {"bulk_modulus_in_GPa": 8.1, "shear_modulus_in_GPa": 2.8, "Young's_modulus_in_GPa": 7.5}, "notes_on_the_results": {"notes": ["Elastic constants in GPa (atoms relaxed under strains of about 2%): C₁₁ = 9.0, C₁₂ = 7.6, C₄₄ = 6.4.", "A polycrystal, by Hill's mean: bulk modulus 8.1 GPa, shear modulus 2.8 GPa, Young's modulus 7.5 GPa, Poisson's ratio 0.34. The crystal is so anisotropic that the mean is only a rough guide, since Reuss's and Voigt's bounds put the shear modulus between 1.5 and 4.1 GPa."]}, "run_times": {"this_calculation": ["The learned potential PET-OMat, finite-difference Hessian to precondition DFT's relaxation, 2 runs (1 atom): 1 s each on 4 vCPUs (Intel Xeon).", "VASP, vdW-DF3-opt2 relaxation in a fixed cell for the elastic constants, 2 runs (1 atom, 23×23×23 k-mesh, 1 step): 2.5 to 2.8 min each on 4 vCPUs (Intel Xeon).", "Together these used 21 vCPU-minutes."]}}